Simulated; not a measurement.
{"formula": "Y2HfO5", "space_group": "P2_1/c", "property": "refractive index and optical absorption", "method": {"name": "r²SCAN by independent particles, moved to HSE06's gap, without excitons, local fields, phonons or spin–orbit coupling", "program": "dft", "known_error": "In our tests on 54 crystals with direct gaps over 1.2 eV, it missed the refractive index measured below the gap by 3% on average, while Abbe numbers were about a quarter too high, and absorption near the edge was often only half the measured."}, "notes": ["Coordinates of k are in the reciprocal axes of the conventional cell.", "The remaining notes are on the crystal's structure and ground state.", "The gap in r²SCAN is typically 20 to 30% too narrow, by our tests."], "caution": "The crystal's structure or ground state is in some doubt; see the notes after the results.", "values": {"refractive_index_at_long_wavelengths": 1.98, "electronic_permittivity": 3.91, "refractive_index_at_589_nm": 2.01, "refractive_index_at_589_nm_by_polarisation": {"at 33° from a": 1.99, "along b": 2.0, "at 48° from c": 2.03}, "birefringence_at_long_wavelengths": 0.031, "birefringence_at_589_nm": 0.033, "abbe_number": 46, "onset_of_direct_absorption_at_1_per_μm_eV": 6.06, "onset_above_band_gap_eV": 0.3, "onset_of_direct_absorption_at_10_per_μm_eV": 6.57, "direct_absorption_at_589_nm_per_μm": 0, "efficiency_of_an_ideal_solar_cell_0.5_μm_thick_by_direct_absorption_percent": 0.0}, "structure": {"cell": {"a": 9.519, "b": 7.123, "c": 6.472, "beta": 105.47}, "sites": [["Y", "4e", 0.0273, 0.1262, 0.2415], ["Y", "4e", 0.355, 0.1293, 0.04], ["Hf", "4e", 0.316, 0.6108, 0.06], ["O", "4e", 0.1023, 0.6312, 0.9896], ["O", "4e", 0.1101, 0.1111, 0.9346], ["O", "4e", 0.2806, 0.1012, 0.3458], ["O", "4e", 0.3315, 0.6714, 0.3794], ["O", "4e", 0.4549, 0.1023, 0.743]], "relaxed_in": "r²SCAN", "starting_structure": "a calculated one from the Materials Project"}, "ground_state": {"method": "r²SCAN", "program": "dft", "energy_above_hull_meV_per_atom": 97, "magnetic_order": "none"}, "notes_on_the_results": {"notes": ["Every transition is moved up by 1.09 eV, which makes the least direct gap 5.86 eV, as in HSE06. The band gap in HSE06 is 5.75 eV, and without phonons nothing is absorbed between the two.", "The transition across r²SCAN's least direct gap, at a point near k = (0, 0.41, 0), is weak: its Kane energy 2|p|²/m is 0.06 eV, as a mean over polarisations. That is summed over the 2 transitions within about 0.03 eV of the lowest. The first transition at that point whose mean Kane energy is 1 eV or more lies 1.18 eV higher.", "The polarisations' onsets lie close together: their spread, from where one reaches 1 per μm to where all do, is 0.03 eV.", "Up to 13 eV, the mean ε₂, smoothed by 0.1 eV, has a peak of 6.5 at 9.8 eV.", "The onsets share the error of HSE06's gap. In our tests on crystals other than halides to which it gave 4 to 6 eV, HSE06 missed 14 measured band gaps by 0.4 eV on average, nearly always too narrow, and 28 edges of absorption by as much, either way.", "The remaining notes are on the crystal's structure and ground state.", "Another structure of this formula, one from the Materials Project in space group Pnma, lies 65 meV per atom below the crystal."]}, "run_times": {"this_property": ["HSE06 single point with band energies (32 atoms, 12 k-points, bands at 8 k-points): 29 s on 16 vCPUs (AMD EPYC).", "r²SCAN single point with independent-particle optics (32 atoms, 40 k-points, 309 bands, k·p interpolation between the k-points): 52 s on 16 vCPUs (AMD EPYC).", "r²SCAN single point with independent-particle optics (32 atoms, 40 k-points, 1 k-point for the optics, 119 empty bands): 20 s on 16 vCPUs (AMD EPYC).", "Together these used 27 vCPU-minutes."]}}